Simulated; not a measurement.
{"formula": "CrFe3Ni6", "space_group": "P2_1/m", "property": "magnetic ground state among collinear orders", "method": {"name": "r²SCAN", "program": "dft", "known_error": "On metals of V to Ni other than oxides and halides in our tests, it told rightly whether a magnet has a net moment or is an antiferromagnet in 82 of 96, made strong magnets' net moments 14% too large on average, and gave moments to 13 of 22 that have no magnetic order. Its competing phases and elements may have used any of our builds. Put on one zero, their energies agreed within 0.13 meV per atom in nine of ten, but about one magnetic run in fifty ended in another state."}, "notes": ["The moments are spins alone, and a site's is that within a sphere whose radius is about 0.4 of its atom's shortest bond.", "A label such as Fe1 counts that element's sites, in the structure's order.", "Moments that are too large can reverse the polarisation's sign, as they do in iron.", "r²SCAN puts the magnetic metals Cr, Fe and Co too low in energy beside many of their compounds, so one that has been made can seem unstable, most of all where that element is among its competing phases.", "In our tests r²SCAN made most magnetic metals' net moments too large, a few by over half. A weak moment can be several times too large, and even a large one may not be real."], "caution": "Some of these results are doubtful; see the notes after them.", "values": {"magnetic_order": "ferromagnetic", "kind_of_order_is_decided_in_this_method": false, "net_moment_μB_per_formula_unit": 15.19, "magnetisation_T": 1.59, "site_moments_μB": {"Cr": 2.42, "Fe1": 3.0, "Fe2": 3.09, "Fe3": 2.99, "Ni1": 0.74, "Ni2": 0.66, "Ni3": 0.77, "Ni4": 0.76, "Ni5": 0.67, "Ni6": 0.68}, "spin_polarisation_at_fermi_level_percent": -13, "list_of_orders": [{"order": "parallel spins", "energy_meV_per_magnetic_atom": 0}, {"order": "spins opposed in none of the Fe1–Fe3 pairs at 2.49 Å, none of the Fe3–Fe3 pairs at 2.54 Å, all of the Cr–Cr pairs at 2.61 Å and none of the Cr–Fe3 pairs at 3.49 Å", "energy_meV_per_magnetic_atom": 6.6}, {"order": "spins opposed in none of the Fe1–Fe3 pairs at 2.49 Å, none of the Fe3–Fe3 pairs at 2.54 Å, all of the Cr–Cr pairs at 2.61 Å and all of the Cr–Fe3 pairs at 3.49 Å", "energy_meV_per_magnetic_atom": 15.5}, {"order": "Cr opposed to Fe (spins opposed in none of the Fe1–Fe3 pairs at 2.49 Å, none of the Fe3–Fe3 pairs at 2.54 Å, none of the Cr–Cr pairs at 2.61 Å and all of the Cr–Fe3 pairs at 3.49 Å)", "energy_meV_per_magnetic_atom": 33}, {"order": "spins opposed in all of the Fe1–Fe3 pairs at 2.49 Å, all of the Fe3–Fe3 pairs at 2.54 Å, all of the Cr–Cr pairs at 2.61 Å and none of the Cr–Fe3 pairs at 3.49 Å", "energy_meV_per_magnetic_atom": 57}]}, "structure": {"cell": {"a": 7.942, "b": 3.566, "c": 7.888, "beta": 89.68}, "sites": [["Cr", "2e", 0.1076, 0.25, 0.0532], ["Fe", "2e", 0.2957, 0.25, 0.6514], ["Fe", "2e", 0.4961, 0.25, 0.2499], ["Fe", "2e", 0.9006, 0.25, 0.4453], ["Ni", "2e", 0.203, 0.25, 0.3527], ["Ni", "2e", 0.4028, 0.25, 0.9502], ["Ni", "2e", 0.5995, 0.25, 0.5504], ["Ni", "2e", 0.697, 0.25, 0.8469], ["Ni", "2e", 0.7977, 0.25, 0.1472], ["Ni", "2e", 0.995, 0.25, 0.7493]], "relaxed_in": "r²SCAN", "starting_structure": "a calculated one from the Alexandria database"}, "ground_state": {"method": "r²SCAN", "program": "dft", "energy_above_hull_meV_per_atom": 74}, "notes_on_the_results": {"notes": ["By their coarse meshes of k-points, the list's energies can be several meV off.", "The polarisation is averaged over about 0.1 eV, and is negative since it favours the minority spin.", "The magnetic order is undecided, since the lowest states are too close to rank with confidence. One of them has opposed spins and no net moment, and the values are for another.", "This is the lowest state found from 45 collinear starts. The list's distances and energies, per Cr or Fe or Ni atom, are from rougher runs with fewer k-points, on the structure relaxed from parallel spins. With the two compared states relaxed and with the full k-points, the best other state lies 3.2 meV per Cr or Fe or Ni atom higher. The list leaves out further states, from +28 up."]}}